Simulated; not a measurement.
{"formula": "TbAlTeO6", "space_group": "P312", "property": "electric field gradients and quadrupole couplings", "method": {"name": "r²SCAN", "program": "our DFT code", "known_error": "In our tests on 74 crystals, 83 quadrupole couplings of various elements lay typically 10% from the measured ones, and within 25% four times in five, though small ones can be far off."}, "notes": ["The gradients are for atoms at rest. Vzz is the tensor's principal value of largest size. A coupling is the size of eQVzz/h, for the isotope's tabulated quadrupole moment Q (Stone, IAEA, INDC(NDS)-0833, 2021).", "Spin–orbit coupling is left out, which can move the gradients at and beside Te. In our tests it moved some heavy elements' by next to nothing, and Bi's in Bi₂Se₃ by over half.", "Any hyperfine field from the 4f moments of Tb is left out.", "The remaining notes are on the crystal's structure and ground state.", "Tb is calculated as trivalent, with its 4f electrons held in the core, so their moment and levels are left out. Its PAW file is pslibrary's, regenerated with an added f projector that was set by agreement with VASP.", "Tb's filled 4f level can really lie above the anions' bands, and narrow the gap greatly.", "The gap in r²SCAN is usually too narrow, unless a real 4f level lies inside it.", "The ground state's values with spin–orbit coupling are our DFT code's without it, plus the changes that VASP finds in r²SCAN, since our DFT code can't add it with our PAW files that hold 4f electrons in the core."], "values": {"sites": {"Tb": {"Vzz_1e21_V_per_m2": null}, "Al": {"Vzz_1e21_V_per_m2": 0.42, "asymmetry": 0.0, "Vzz_axis": "along c", "isotope": "27Al", "quadrupole_coupling_size_MHz": 1.5, "highest_NQR_line_MHz": 0.449}, "Te": {"Vzz_1e21_V_per_m2": 2.36, "asymmetry": 0.0}, "O": {"Vzz_1e21_V_per_m2": 10.0, "asymmetry": 0.48, "isotope": "17O", "quadrupole_coupling_size_MHz": 6.2, "highest_NQR_line_MHz": 1.78}}}, "structure": {"cell": {"a": 5.021, "c": 4.924}, "sites": [["Tb", "1a", 0, 0, 0], ["Al", "1d", "1/3", "2/3", 0.5], ["Te", "1f", "2/3", "1/3", 0.5], ["O", "6l", 0.0018, 0.3675, 0.7149]], "relaxed_in": "r²SCAN", "starting_structure": "a calculated one from the Alexandria database"}, "ground_state": {"method": "r²SCAN", "program": "our DFT code", "energy_above_hull_meV_per_atom": 0, "magnetic_order_without_4f_moments": "none"}, "notes_on_the_results": {"notes": ["In 10²¹ V/m², Vzz comes out as −9.31 (asymmetry 0.00) at Tb. That isn't given as a value, since the 4f electrons are frozen as a round shell, which leaves out their own gradient.", "By Löwdin's projections, Al's p orbital along the axis of Vzz holds 0.43 electrons, and the two across it 0.44 each on average. These counts move charge from anions to cations, so they compare only between sites with like neighbours, and to about 0.03 electron. In our tests an imbalance of under 0.2 electron followed the gradient poorly."]}, "run_times": {"this_property": ["Our DFT code, r²SCAN single point with electric field gradients (9 atoms, 8×8×8 k-mesh): 7 s on 4 vCPUs (AMD EPYC).", "Our DFT code, r²SCAN single point (9 atoms, 8×8×8 k-mesh): 8 s on 4 vCPUs (AMD EPYC).", "Together these used 60 vCPU-seconds."]}}